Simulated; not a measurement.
{"formula": "Ag2IBr", "space_group": "I-42d", "property": "Bader charges", "method": {"name": "r²SCAN+rVV10, with Bader's analysis of the density", "program": "our DFT code", "known_error": "In our tests on over 100 crystals, our DFT code's and VASP's mean charges of an element differed by 0.01 e in the median, and by about 0.3 e at most, in perchlorates, where our DFT code's match a calculation with all the electrons."}, "notes": ["A Bader charge is not an oxidation state: in a salt it's usually smaller, and in an alloy it also counts how the atoms share the space.", "Our own script averages the atoms' charges, and gives any maximum of the density on a bond between two like atoms of a non-metal or metalloid to those atoms.", "The values leave out spin–orbit coupling.", "The remaining notes are on the crystal's structure and ground state.", "r²SCAN+rVV10 puts Cu's and Ag's filled d levels too high, so such a compound's gap is typically 1 to 2 eV too narrow, and can close.", "With spin–orbit coupling a gap in r²SCAN+rVV10 is usually too narrow, so it needn't be nearer the real one than the gap without."], "structure": {"cell": {"a": 6.302, "c": 12.904}, "sites": [["Ag", "8d", 0.2653, 0.25, 0.125], ["I", "4a", 0, 0, 0], ["Br", "4b", 0, 0, 0.5]], "relaxed_in": "r²SCAN+rVV10", "starting_structure": "a calculated one from the Alexandria database"}, "values": {"mean_charges_e": {"Ag": 0.41, "I": -0.32, "Br": -0.5}, "mean_basin_volumes_Å3": {"Ag": 25.2, "I": 43.2, "Br": 34.6}}, "ground_state": {"method": "r²SCAN+rVV10", "program": "our DFT code", "energy_above_hull_meV_per_atom": 49, "magnetic_order": "none"}, "run_times": {"this_property": ["Our DFT code, r²SCAN+rVV10 single point with Bader charges (8 atoms, 147 k-points): 38 s on 4 vCPUs (AMD EPYC)."]}}